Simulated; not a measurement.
{"formula": "K3FeOs2O9", "space_group": "P-3m1", "property": "magnetic ground state among collinear orders", "method": {"name": "r²SCAN+U (U = 2.5 eV on Fe)", "program": "dft", "known_error": "On oxides and halides with a U in our tests, it told rightly whether a magnet has a net moment or is an antiferromagnet in 158 of 184, missed measured ordered moments by 0.3 μB on average, and gave an order to 10 of 11 that really have none. Its competing phases and elements may have used any of our builds. Put on one zero, their energies agreed within 0.13 meV per atom in nine of ten, but about one magnetic run in fifty ended in another state."}, "notes": ["The moments are spins alone, and a site's is that within a sphere whose radius is about 0.4 of its atom's shortest bond. That holds only a third to three quarters of a 4d or 5d ion's spin.", "The values with spin–orbit coupling rest on a further run, with no atom moved and the spins started along c. All the others leave it out.", "The magnetic orders were compared without spin–orbit coupling, which is strong on Os, and can change which is lowest."], "caution": "Some of these results are doubtful; see the notes after them.", "structure": {"cell": {"a": 5.511, "c": 6.769}, "sites": [["K", "1a", 0, 0, 0], ["K", "2d", "1/3", "2/3", 0.338], ["Fe", "1b", 0, 0, 0.5], ["Os", "2d", "1/3", "2/3", 0.8318], ["O", "3e", 0.5, 0, 0], ["O", "6i", 0.1717, 0.8283, 0.676]], "relaxed_in": "r²SCAN+U (U = 2.5 eV on Fe)", "starting_structure": "a calculated one from the Alexandria database"}, "values": {"magnetic_order": "antiferromagnetic", "kind_of_order_is_decided_in_this_method": true, "net_moment_μB_per_formula_unit": 0.0, "site_moments_μB": {"Fe": [3.94, -3.94], "Os": [0.42, -0.42]}, "with_spin_orbit": {"sizes_of_spin_moments_μB": {"Fe": 3.94, "Os": 0.41}}, "without_it_on_the_same_k_points": {"sizes_of_spin_moments_μB": {"Fe": 3.94, "Os": 0.42}}, "list_of_orders": [{"order": "the ground state's order (spins opposed in none of the Fe–Fe pairs at 5.51 Å and all at 6.77 Å)", "energy_meV_per_magnetic_atom": -112}, {"order": "spins opposed in 2/3 of the Fe–Fe pairs at 5.51 Å and none at 6.77 Å (0.1 μB on Os)", "energy_meV_per_magnetic_atom": -30}, {"order": "spins opposed in 2/3 of the Fe–Fe pairs at 5.51 Å and all at 6.77 Å (0.2 μB on Os)", "energy_meV_per_magnetic_atom": -19.4}, {"order": "spins opposed in 2/3 of the Fe–Fe pairs at 5.51 Å and all at 6.77 Å (0.1 μB on Os)", "energy_meV_per_magnetic_atom": -19.4}, {"order": "parallel spins (0.1 μB on Os)", "energy_meV_per_magnetic_atom": 0}]}, "ground_state": {"method": "r²SCAN+U", "program": "dft", "energy_above_hull_meV_per_atom": 22}, "notes_on_the_results": {"notes": ["By their coarse meshes of k-points, the list's energies can be several meV off.", "Spins are parallel out to 5.51 Å, and opposed in all of the Fe–Fe pairs at 6.77 Å and in all at 8.73 Å. The spins form alternating (001) layers, 6.8 Å apart. The pairs that O bridges at over 140° are Fe–O–Os at 3.89 Å (178°), all opposed; and Os–O–Os at 3.91 Å (180°), all opposed.", "This is the lowest state found from 14 collinear starts. The list's distances and energies, per Fe, are from rougher runs with fewer k-points, on the structure relaxed from parallel spins. With the two compared states relaxed and with the full k-points, this state lies 83 meV per Fe below parallel spins. The list leaves out the state without moments, which lies at +2444.", "The electrons with a U may settle in several states, and this is the lowest that a search found in this cell.", "The crystal comes out as a metal with its U, which suits insulators: a U favours moments, and an order of charges or orbitals that would open a gap can be missed."]}}